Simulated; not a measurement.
{"material": "amorphous Si₆₇B₃₃ oxynitride with 14% N", "family": "silicate glasses and oxynitrides", "design": {"base": "Si", "second": "B", "second_percent": 33, "third": null, "third_percent": 0, "fourth": null, "fourth_percent": 0, "nitrogen": 14}, "nominal_atomic_percent": {"B": 12.15, "N": 8.84, "O": 54.32, "Si": 24.68}, "method": "The learned potential PET-MAD-S 1.6 cooled 6 melts of about 101 atoms (starting temperature 4100 to 4500 K) at 110 to 120 K/ps, with its pressure corrected to DFT's, to 45% of their starting temperature, and then to 300 K in a few ps. r²SCAN+rVV10 then relaxed each glass's atoms and volume at 0 K. Springs kept the hot anions from pairing. So fast a quench leaves more disorder than a real glass has, and the composition may really crystallise or unmix. VASP then calculated the cells in r²SCAN+rVV10 at one k-point, without spin. A cell counts as relaxed if no force is over 0.15 eV/Å. A learned potential proposes how the ions follow a strain or a field, and directions in which it slides are pinned. That can leave one cell's modulus a fifth too high. The moduli are Voigt's averages, an upper bound. Neighbours are counted within 1.32 times the cation's usual distance to its three nearest anions, and their means are over the cations. The mean bond length averages each kind of bond's median. The formation energy is from the elements' crystals and molecules, whose runs had their own cutoff and k-meshes, with no correction. The electrons' responses are plain r²SCAN's. The spectrum is of independent electrons on a finer mesh, with the empty bands raised by HSE06's shift. Tauc's line is fitted where α is 30,000 to 200,000 per cm, and no gap is given where it ends well below the cells' lowest transitions. The index is at 633 nm, from ε∞ in a finite field, with that spectrum's dispersion.", "check_against_measurements": {"summary": "Against measurements on dense films and bulk glasses of oxides and oxynitrides, this method's mean error, and its root-mean-square error in a change, were: density 1% low and 5% (45 cases); Young's modulus 18% low and 21% (29 cases); index 1% high and 3% (34 cases); dielectric constant κ 3% low and 37% (76 cases); Tauc gap 13% low and 23% (31 cases, and 1 with no value). Over amorphous materials of all sorts, they were 1% high and 2% for 50 bond lengths, and 1% high and 13% for 53 coordination numbers. No formation energy or thermal conductivity was compared.", "properties": {"density": {"bar": "met", "least_change_taken_as_resolved": "12%"}, "Young's modulus": {"bar": "missed, with an error in a change of 21% (23% among films), against a bar of 11% and 64% for predicting no change", "least_change_taken_as_resolved": "26%"}, "refractive index": {"bar": "missed, with an error in a change of 4.1% among films, against a bar of 3.5% and 19% for predicting no change", "least_change_taken_as_resolved": "7%"}, "dielectric constant κ": {"bar": "missed, with an error in a change of 37% (45% among films), against a bar of 15% and 90% for predicting no change", "least_change_taken_as_resolved": "57%"}, "Tauc gap": {"bar": "missed, with an error in a change of 23%, against a bar of 9% and 39% for predicting no change", "least_change_taken_as_resolved": "26%"}, "mean bond length": {"bar": "missed, with an error in a change of 2.7% among films, against a bar of 2% and 22% for predicting no change", "least_change_taken_as_resolved": "4%"}, "mean coordination number": {"bar": "missed, with an error in a change of 13% (15% among films), against a bar of 10% and 69% for predicting no change", "least_change_taken_as_resolved": "17%"}}}, "caution": "Some of these results are doubtful; see the notes after them.", "density_g_per_cm3": {"mean": 2.205, "standard_error": 0.029, "cells": 6}, "youngs_modulus_gpa": {"mean": 67.751, "standard_error": 4.935, "cells": 5}, "refractive_index": {"mean": 1.538, "standard_error": 0.003, "cells": 4}, "static_dielectric_constant": {"mean": 4.184, "standard_error": 0.036, "cells": 4}, "tauc_gap_ev": {"mean": 5.89, "standard_error": 0.606, "cells": 4}, "mean_coordination": {"mean": 3.638, "standard_error": 0.011, "cells": 6}, "mean_bond_length_angstrom": {"mean": 1.574, "standard_error": 0.002, "cells": 6}, "formation_energy_ev_per_atom": {"mean": -2.511, "standard_error": 0.01, "cells": 6}, "reuss_lower_bound_on_youngs_modulus_gpa": 58.38, "neighbours": {"B": {"N": {"number": 0.77, "median_distance_angstrom": 1.449}, "O": {"number": 2.135, "median_distance_angstrom": 1.367}}, "N": {"B": {"number": 1.056, "median_distance_angstrom": 1.449}, "Si": {"number": 1.759, "median_distance_angstrom": 1.73}}, "O": {"B": {"number": 0.479, "median_distance_angstrom": 1.367}, "Si": {"number": 1.53, "median_distance_angstrom": 1.623}}, "Si": {"N": {"number": 0.633, "median_distance_angstrom": 1.73}, "O": {"number": 3.367, "median_distance_angstrom": 1.623}}}, "spectrum": {"note": "Near and below the gap it includes the defect states that so fast a quench leaves.", "photon_energy_ev": [4.9, 5.4, 5.9, 6.4, 6.9, 7.4, 7.9, 8.4, 8.9], "epsilon_2": [0.0, 0.002, 0.007, 0.032, 0.196, 0.208, 0.419, 0.577, 0.885]}, "notes_on_the_results": {"known_limit": "Over the 6 cells of amorphous Si₆₇B₃₃ oxynitride with 14% N, 8 of the 74 B atoms have only two neighbours. The learned potential's fast quench often leaves such atoms, so boron's coordination here, and the properties that depend on it, needn't be a real glass's.", "remarks": ["Cell 2 gave no elastic constants. They came out unstable, which this method's noise can cause.", "HSE06's highest filled and lowest empty levels at Γ, which may be a defect's, lie 5.35, 5.43, 5.90, 5.41 eV apart in the cells. It puts the six levels on each side of the gap 1.01 eV further apart, on average, than r²SCAN does.", "Tauc's line is fitted to the cells' mean r²SCAN spectrum of independent electrons, raised by that much, where α is 30,000 to 200,000 cm⁻¹. α first reaches 10,000 cm⁻¹ at 6.50 eV and 100,000 cm⁻¹ at 8.05 eV.", "The cells' own indices are 1.543, 1.530, 1.536, 1.545, and those cells' mean density is 2.245 g/cm³."]}, "run_times": ["melt and quench on the learned potential PET-MAD-S 1.6 (with VASP's single points, to correct its pressure), 5 runs (98 to 103 atoms): 5,559 to 7,319 s each on 4 vCPUs (AMD EPYC).", "r²SCAN+rVV10 relaxation in VASP, 6 runs (98 to 103 atoms): 219 to 906 s each on 16 vCPUs (AMD EPYC, Intel Xeon).", "r²SCAN response to a field in VASP, 4 runs (98 to 103 atoms): 735 to 1,676 s each on 16 vCPUs (AMD EPYC, Intel Xeon).", "r²SCAN response to a field in VASP (again, by damped steps, as the Born charges had missed their sum rule), 4 runs (98 to 103 atoms): 1,002 to 2,026 s each on 16 vCPUs (AMD EPYC, Intel Xeon).", "r²SCAN+rVV10 force constants in VASP, 4 runs (98 to 103 atoms): 422 to 570 s each on 16 vCPUs (AMD EPYC, Intel Xeon).", "r²SCAN+rVV10 elastic constants in VASP, 5 runs (98 to 103 atoms): 632 to 798 s each on 16 vCPUs (AMD EPYC, Intel Xeon).", "HSE06 levels in VASP, 4 runs (98 to 103 atoms): 127 to 178 s each on 16 vCPUs (AMD EPYC, Intel Xeon).", "r²SCAN optical spectrum in VASP, 4 runs (98 to 103 atoms): 370 to 602 s each on 16 vCPUs (AMD EPYC, Intel Xeon).", "r²SCAN+rVV10 elastic constants in VASP, with no result: 705 s on 16 vCPUs (Intel Xeon).", "melt and quench on the learned potential PET-MAD-S 1.6 (98 atoms): 3,539 s on 4 vCPUs (Intel Xeon)."]}